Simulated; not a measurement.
{"material": "amorphous Hf₀.₆Y₀.₄O₁.₈ on GaN", "family": "amorphous insulators on GaN and silicon carbide", "design": {"channel": "GaN", "host": "Hf", "guest": "Y", "share": 0.4, "nitrogen": 0}, "what": "one periodic stack of amorphous Hf₀.₆Y₀.₄O₁.₈ and GaN(0001), with two interfaces", "formula": "Ga120Hf21Y14H18N120O72", "method": "Quenched from the melt with the learned potential PET-MAD, and partly relaxed in r²SCAN with the channel's inner planes held. The barriers use this stack's line-up, HSE06 edges for the channel, and dielectric-dependent PBE0 edges for the vibrating glass. The channel is two mirrored halves, whose backs are capped with hydrogen and face each other across a gap.", "check_against_measurements": {"summary": "Barriers for holes were compared with 18 photoemission values from three groups, mostly of simple oxides on GaN. A change of insulator within one group's values was 0.63 eV off, against 1.03 eV for predicting no change, but among the metal oxides alone it was hardly better than predicting no change. Barriers for electrons failed the same check (1.6 eV off, no better than no change), and oxynitrides, the interface's own dipole and the other properties are unchecked.", "properties": {"barrier for holes": {"bar": "missed, with an error in a change of 0.63 eV, where 0.5 was allowed and predicting no change gives 1.03", "least_change_taken_as_resolved": "0.65 eV"}}, "failed": {"barrier for electrons": "an error in a change of 1.63 eV, against a bar of 0.50 and 1.60 for predicting no change"}}, "known_limit": "Against 12 measured cases on GaN and SiC, ten of this method's conduction edges were within about 0.8 eV, as often high as low. MgO's was about 3 eV too low, and that of an oxide of Al and Ti 1.5 eV too high. So a change in the barrier for electrons between insulators was no better than predicting none.", "caveats": ["By our own rule, a cell is partly crystallised if its cations' strongest Bragg peak is over half a perfect crystal's. Glassy ones have 0.15 to 0.4 of it, and some lie between.", "The hybrid's gaps of these glasses can miss those of real films by about 2 eV either way. Silica's is 9.9 eV against a measured 8.9 (Afanas'ev and Stesmans, 2000), and MgO's barriers on GaN are 2.3 eV for holes and 0.1 for electrons, against a measured 1.2 and 2.8 (Supardan and colleagues, 2019)."], "against_photoemission": "This very pair wasn't compared. In the check's HfO₂ on GaN, the barrier for holes is 0.31 eV above the median of 2 series of measurements (whose values span 1.3 eV). This design may miss by another amount.", "quench_ps": 13.8, "partly_crystallised": false, "strongest_bragg_peak_of_the_cations": 0.342, "barriers_ev": {"electrons": 1.63, "holes": 1.439}, "r2scan_gap_at_one_k_point_ev": 2.332, "largest_force_left_ev_angstrom": 0.057, "structure_from_learned_potential": {"lattice_angstrom": [[9.567, 5.524, 0.0], [-9.567, 5.524, 0.0], [0.0, 0.0, 44.586]], "sites_fractional": [["Ga", 0.9853, 0.4888, 0.6292], ["Ga", 0.1635, 0.829, 0.6281], ["Ga", 0.9995, 0.9984, 0.6321], ["Ga", 0.1661, 0.3419, 0.6307], ["Ga", 0.3339, 0.6665, 0.6269], ["Ga", 0.3308, 0.1651, 0.6281], ["Ga", 0.4986, 0.4973, 0.6289], ["Ga", 0.6665, 0.8318, 0.6283], ["Ga", 0.5009, 0.0015, 0.6272], ["Ga", 0.6641, 0.3299, 0.6325], ["Ga", 0.8318, 0.6662, 0.6288], ["Ga", 0.8386, 0.1657, 0.6318], ["N", 0.1602, 0.6602, 0.6153], ["N", 0.3308, 0.9971, 0.6145], ["N", 0.1638, 0.1689, 0.6167], ["N", 0.3348, 0.5002, 0.6145], ["N", 0.5009, 0.8347, 0.6138], ["N", 0.4992, 0.3302, 0.615], ["N", 0.6644, 0.6646, 0.6146], ["N", 0.8346, 0.9979, 0.6159], ["N", 0.6709, 0.1675, 0.6162], ["N", 0.824, 0.4969, 0.615], ["N", 0.9998, 0.8343, 0.615], ["N", 0.9974, 0.3305, 0.6142], ["Ga", 0.1651, 0.6653, 0.5712], ["Ga", 0.3329, 0.9996, 0.5707], ["Ga", 0.1655, 0.167, 0.5721], ["Ga", 0.3333, 0.4991, 0.5709], ["Ga", 0.5005, 0.8337, 0.5704], ["Ga", 0.5009, 0.3331, 0.5714], ["Ga", 0.6663, 0.6662, 0.571], ["Ga", 0.8342, 0.0005, 0.5718], ["Ga", 0.6687, 0.1681, 0.5719], ["Ga", 0.8316, 0.4992, 0.5714], ["Ga", 0.9998, 0.8341, 0.5712], ["Ga", 0.9996, 0.3327, 0.5712], ["N", 0.0, 0.5, 0.5567], ["N", 0.1667, 0.8333, 0.5567], ["N", 0.0, 0.0, 0.5567], ["N", 0.1667, 0.3333, 0.5567], ["N", 0.3333, 0.6667, 0.5567], ["N", 0.3333, 0.1667, 0.5567], ["N", 0.5, 0.5, 0.5567], ["N", 0.6667, 0.8333, 0.5567], ["N", 0.5, 0.0, 0.5567], ["N", 0.6667, 0.3333, 0.5567], ["N", 0.8333, 0.6667, 0.5567], ["N", 0.8333, 0.1667, 0.5567], ["Ga", 0.0, 0.5, 0.5128], ["Ga", 0.1667, 0.8333, 0.5128], ["Ga", 0.0, 0.0, 0.5128], ["Ga", 0.1667, 0.3333, 0.5128], ["Ga", 0.3333, 0.6667, 0.5128], ["Ga", 0.3333, 0.1667, 0.5128], ["Ga", 0.5, 0.5, 0.5128], ["Ga", 0.6667, 0.8333, 0.5128], ["Ga", 0.5, 0.0, 0.5128], ["Ga", 0.6667, 0.3333, 0.5128], ["Ga", 0.8333, 0.6667, 0.5128], ["Ga", 0.8333, 0.1667, 0.5128], ["N", 0.1667, 0.6667, 0.4984], ["N", 0.3333, 1.0, 0.4984], ["N", 0.1667, 0.1667, 0.4984], ["N", 0.3333, 0.5, 0.4984], ["N", 0.5, 0.8333, 0.4984], ["N", 0.5, 0.3333, 0.4984], ["N", 0.6667, 0.6667, 0.4984], ["N", 0.8333, 1.0, 0.4984], ["N", 0.6667, 0.1667, 0.4984], ["N", 0.8333, 0.5, 0.4984], ["N", 0.0, 0.8333, 0.4984], ["N", 1.0, 0.3333, 0.4984], ["Ga", 0.1667, 0.6667, 0.4545], ["Ga", 0.3333, 1.0, 0.4545], ["Ga", 0.1667, 0.1667, 0.4545], ["Ga", 0.3333, 0.5, 0.4545], ["Ga", 0.5, 0.8333, 0.4545], ["Ga", 0.5, 0.3333, 0.4545], ["Ga", 0.6667, 0.6667, 0.4545], ["Ga", 0.8333, 1.0, 0.4545], ["Ga", 0.6667, 0.1667, 0.4545], ["Ga", 0.8333, 0.5, 0.4545], ["Ga", 0.0, 0.8333, 0.4545], ["Ga", 1.0, 0.3333, 0.4545], ["N", 0.0, 0.5, 0.4402], ["N", 0.1667, 0.8333, 0.4402], ["N", 0.0, 0.0, 0.4402], ["N", 0.1667, 0.3333, 0.4402], ["N", 0.3333, 0.6667, 0.4402], ["N", 0.3333, 0.1667, 0.4402], ["N", 0.5, 0.5, 0.4402], ["N", 0.6667, 0.8333, 0.4402], ["N", 0.5, 0.0, 0.4402], ["N", 0.6667, 0.3333, 0.4402], ["N", 0.8333, 0.6667, 0.4402], ["N", 0.8333, 0.1667, 0.4402], ["Ga", 0.0, 0.5, 0.3963], ["Ga", 0.1667, 0.8333, 0.3963], ["Ga", 0.0, 0.0, 0.3963], ["Ga", 0.1667, 0.3333, 0.3963], ["Ga", 0.3333, 0.6667, 0.3963], ["Ga", 0.3333, 0.1667, 0.3963], ["Ga", 0.5, 0.5, 0.3963], ["Ga", 0.6667, 0.8333, 0.3963], ["Ga", 0.5, 0.0, 0.3963], ["Ga", 0.6667, 0.3333, 0.3963], ["Ga", 0.8333, 0.6667, 0.3963], ["Ga", 0.8333, 0.1667, 0.3963], ["N", 0.1667, 0.6667, 0.3819], ["N", 0.3333, 1.0, 0.3819], ["N", 0.1667, 0.1667, 0.3819], ["N", 0.3333, 0.5, 0.3819], ["N", 0.5, 0.8333, 0.3819], ["N", 0.5, 0.3333, 0.3819], ["N", 0.6667, 0.6667, 0.3819], ["N", 0.8333, 1.0, 0.3819], ["N", 0.6667, 0.1667, 0.3819], ["N", 0.8333, 0.5, 0.3819], ["N", 0.0, 0.8333, 0.3819], ["N", 1.0, 0.3333, 0.3819], ["H", 0.3333, 1.0, 0.3591], ["H", 0.1667, 0.1667, 0.3591], ["H", 0.3333, 0.5, 0.3591], ["H", 0.5, 0.8333, 0.3591], ["H", 0.6667, 0.6667, 0.3591], ["H", 0.6667, 0.1667, 0.3591], ["H", 0.8333, 0.5, 0.3591], ["H", 0.0, 0.8333, 0.3591], ["H", 1.0, 0.3333, 0.3591], ["Ga", 0.0001, 0.5031, 0.9981], ["Ga", 0.1717, 0.8345, 0.0023], ["Ga", 0.0057, 0.999, 0.0007], ["Ga", 0.1657, 0.3353, 0.9985], ["Ga", 0.3449, 0.6665, 0.0], ["Ga", 0.3348, 0.1677, 0.998], ["Ga", 0.4966, 0.495, 0.0018], ["Ga", 0.6716, 0.8379, 0.0015], ["Ga", 0.5017, 0.0022, 0.0025], ["Ga", 0.667, 0.3383, 0.9996], ["Ga", 0.8396, 0.6715, 0.0002], ["Ga", 0.8368, 0.1716, 0.9988], ["N", 0.1723, 0.6646, 0.0131], ["N", 0.3351, 0.0041, 0.0151], ["N", 0.1692, 0.1698, 0.0132], ["N", 0.3319, 0.4971, 0.015], ["N", 0.505, 0.8364, 0.0157], ["N", 0.5003, 0.3314, 0.0148], ["N", 0.6681, 0.6661, 0.0138], ["N", 0.8397, 0.0061, 0.0138], ["N", 0.6712, 0.1723, 0.0137], ["N", 0.8347, 0.5024, 0.014], ["N", 0.004, 0.8337, 0.0158], ["N", 0.9995, 0.3368, 0.0138], ["Ga", 0.1672, 0.6654, 0.0577], ["Ga", 0.3335, 0.0014, 0.0586], ["Ga", 0.1677, 0.1677, 0.0575], ["Ga", 0.3325, 0.4993, 0.0584], ["Ga", 0.5004, 0.8333, 0.0589], ["Ga", 0.4999, 0.3324, 0.0583], ["Ga", 0.6671, 0.6663, 0.0581], ["Ga", 0.8346, 0.0016, 0.058], ["Ga", 0.6682, 0.1681, 0.058], ["Ga", 0.8338, 0.5001, 0.0579], ["Ga", 0.0002, 0.8333, 0.0589], ["Ga", 0.0, 0.3339, 0.0576], ["N", 0.0, 0.5, 0.0726], ["N", 0.1667, 0.8333, 0.0726], ["N", 0.0, 0.0, 0.0726], ["N", 0.1667, 0.3333, 0.0726], ["N", 0.3333, 0.6667, 0.0726], ["N", 0.3333, 0.1667, 0.0726], ["N", 0.5, 0.5, 0.0726], ["N", 0.6667, 0.8333, 0.0726], ["N", 0.5, 0.0, 0.0726], ["N", 0.6667, 0.3333, 0.0726], ["N", 0.8333, 0.6667, 0.0726], ["N", 0.8333, 0.1667, 0.0726], ["Ga", 0.0, 0.5, 0.1165], ["Ga", 0.1667, 0.8333, 0.1165], ["Ga", 0.0, 0.0, 0.1165], ["Ga", 0.1667, 0.3333, 0.1165], ["Ga", 0.3333, 0.6667, 0.1165], ["Ga", 0.3333, 0.1667, 0.1165], ["Ga", 0.5, 0.5, 0.1165], ["Ga", 0.6667, 0.8333, 0.1165], ["Ga", 0.5, 0.0, 0.1165], ["Ga", 0.6667, 0.3333, 0.1165], ["Ga", 0.8333, 0.6667, 0.1165], ["Ga", 0.8333, 0.1667, 0.1165], ["N", 0.1667, 0.6667, 0.1309], ["N", 0.3333, 1.0, 0.1309], ["N", 0.1667, 0.1667, 0.1309], ["N", 0.3333, 0.5, 0.1309], ["N", 0.5, 0.8333, 0.1309], ["N", 0.5, 0.3333, 0.1309], ["N", 0.6667, 0.6667, 0.1309], ["N", 0.8333, 1.0, 0.1309], ["N", 0.6667, 0.1667, 0.1309], ["N", 0.8333, 0.5, 0.1309], ["N", 0.0, 0.8333, 0.1309], ["N", 1.0, 0.3333, 0.1309], ["Ga", 0.1667, 0.6667, 0.1748], ["Ga", 0.3333, 1.0, 0.1748], ["Ga", 0.1667, 0.1667, 0.1748], ["Ga", 0.3333, 0.5, 0.1748], ["Ga", 0.5, 0.8333, 0.1748], ["Ga", 0.5, 0.3333, 0.1748], ["Ga", 0.6667, 0.6667, 0.1748], ["Ga", 0.8333, 1.0, 0.1748], ["Ga", 0.6667, 0.1667, 0.1748], ["Ga", 0.8333, 0.5, 0.1748], ["Ga", 0.0, 0.8333, 0.1748], ["Ga", 1.0, 0.3333, 0.1748], ["N", 0.0, 0.5, 0.1891], ["N", 0.1667, 0.8333, 0.1891], ["N", 0.0, 0.0, 0.1891], ["N", 0.1667, 0.3333, 0.1891], ["N", 0.3333, 0.6667, 0.1891], ["N", 0.3333, 0.1667, 0.1891], ["N", 0.5, 0.5, 0.1891], ["N", 0.6667, 0.8333, 0.1891], ["N", 0.5, 0.0, 0.1891], ["N", 0.6667, 0.3333, 0.1891], ["N", 0.8333, 0.6667, 0.1891], ["N", 0.8333, 0.1667, 0.1891], ["Ga", 0.0, 0.5, 0.233], ["Ga", 0.1667, 0.8333, 0.233], ["Ga", 0.0, 0.0, 0.233], ["Ga", 0.1667, 0.3333, 0.233], ["Ga", 0.3333, 0.6667, 0.233], ["Ga", 0.3333, 0.1667, 0.233], ["Ga", 0.5, 0.5, 0.233], ["Ga", 0.6667, 0.8333, 0.233], ["Ga", 0.5, 0.0, 0.233], ["Ga", 0.6667, 0.3333, 0.233], ["Ga", 0.8333, 0.6667, 0.233], ["Ga", 0.8333, 0.1667, 0.233], ["N", 0.1667, 0.6667, 0.2474], ["N", 0.3333, 1.0, 0.2474], ["N", 0.1667, 0.1667, 0.2474], ["N", 0.3333, 0.5, 0.2474], ["N", 0.5, 0.8333, 0.2474], ["N", 0.5, 0.3333, 0.2474], ["N", 0.6667, 0.6667, 0.2474], ["N", 0.8333, 1.0, 0.2474], ["N", 0.6667, 0.1667, 0.2474], ["N", 0.8333, 0.5, 0.2474], ["N", 0.0, 0.8333, 0.2474], ["N", 1.0, 0.3333, 0.2474], ["H", 0.3333, 1.0, 0.2702], ["H", 0.1667, 0.1667, 0.2702], ["H", 0.3333, 0.5, 0.2702], ["H", 0.5, 0.8333, 0.2702], ["H", 0.6667, 0.6667, 0.2702], ["H", 0.6667, 0.1667, 0.2702], ["H", 0.8333, 0.5, 0.2702], ["H", 0.0, 0.8333, 0.2702], ["H", 1.0, 0.3333, 0.2702], ["O", 0.0274, 0.7973, 0.7875], ["Y", 0.7772, 0.0264, 0.8159], ["Hf", 0.992, 0.3656, 0.768], ["Hf", 0.3303, 0.9918, 0.6945], ["O", 0.4469, 0.5004, 0.7799], ["Hf", 0.5645, 0.8399, 0.8743], ["O", 0.8365, 0.1764, 0.955], ["O", 0.1541, 0.508, 0.7352], ["O", 0.4221, 0.4966, 0.8388], ["O", 0.303, 0.3405, 0.8989], ["O", 0.3367, 0.8335, 0.7186], ["O", 0.4352, 0.2647, 0.7877], ["O", 0.9715, 0.4951, 0.9559], ["O", 0.1664, 0.1452, 0.7838], ["Y", 0.1796, 0.9896, 0.815], ["O", 0.1387, 0.3469, 0.9582], ["O", 0.6446, 0.8151, 0.6699], ["O", 0.0384, 0.571, 0.8429], ["Y", 0.6583, 0.6597, 0.6997], ["Hf", 0.11, 0.1609, 0.8726], ["O", 0.6295, 0.99, 0.7226], ["O", 0.6954, 0.8409, 0.9603], ["O", 0.7177, 0.8412, 0.9025], ["O", 0.9704, 0.2033, 0.8989], ["Hf", 0.9949, 0.8231, 0.6977], ["O", 0.3548, 0.7142, 0.8587], ["Hf", 0.5695, 0.6668, 0.9371], ["Hf", 0.3007, 0.3337, 0.808], ["O", 0.2585, 0.1836, 0.8429], ["O", 0.6597, 0.35, 0.9568], ["O", 0.4516, 0.6591, 0.9028], ["O", 0.3465, 0.1866, 0.957], ["Hf", 0.1948, 0.7592, 0.8632], ["O", 0.657, 0.0394, 0.8544], ["O", 0.0364, 0.9835, 0.9012], ["O", 0.4891, 0.99, 0.6696], ["Hf", 0.3015, 0.1419, 0.754], ["Y", 0.1371, 0.5813, 0.691], ["O", 0.8342, 0.3643, 0.9058], ["O", 0.4786, 0.484, 0.9602], ["O", 0.5022, 0.0043, 0.9616], ["Y", 0.18, 0.7689, 0.7583], ["O", 0.3402, 0.6836, 0.668], ["Hf", 0.5512, 0.8935, 0.7618], ["Hf", 0.0177, 0.3692, 0.9301], ["O", 0.6324, 0.5277, 0.9165], ["O", 0.3013, 0.9798, 0.7767], ["Hf", 0.4981, 0.8328, 0.6924], ["O", 0.5075, 0.4835, 0.6705], ["Hf", 0.8302, 0.555, 0.745], ["Y", 0.7504, 0.2124, 0.7048], ["Y", 0.9478, 0.3574, 0.858], ["O", 0.1601, 0.8294, 0.6708], ["Y", 0.6352, 0.2688, 0.7899], ["Hf", 0.5169, 0.1089, 0.8635], ["Hf", 0.4849, 0.3237, 0.6966], ["O", 0.8912, 0.2686, 0.8078], ["Y", 0.8727, 0.0137, 0.9319], ["O", 0.3355, 0.9568, 0.8467], ["Hf", 0.8082, 0.5173, 0.9287], ["O", 0.0115, 0.996, 0.6747], ["O", 0.8737, 0.6829, 0.9588], ["O", 0.9187, 0.6898, 0.9032], ["O", 0.9491, 0.4666, 0.6693], ["O", 0.1708, 0.9697, 0.7232], ["O", 0.6734, 0.8108, 0.8426], ["O", 0.6418, 0.4715, 0.7231], ["O", 0.3397, 0.1547, 0.6698], ["O", 0.4023, 0.6844, 0.9599], ["O", 0.1338, 0.4968, 0.8957], ["Hf", 0.3357, 0.5578, 0.7554], ["O", 0.8413, 0.7464, 0.729], ["O", 0.9587, 0.0289, 0.8445], ["O", 0.1851, 0.8358, 0.961], ["O", 0.9975, 0.553, 0.7778], ["O", 0.0081, 0.9727, 0.9595], ["O", 0.1639, 0.3765, 0.671], ["O", 0.3587, 0.7289, 0.775], ["O", 0.6374, 0.2998, 0.6738], ["O", 0.197, 0.8208, 0.9041], ["O", 0.1829, 0.4035, 0.785], ["O", 0.1404, 0.3417, 0.8498], ["O", 0.51, 0.215, 0.901], ["Hf", 0.933, 0.6367, 0.8144], ["Y", 0.8629, 0.8116, 0.8684], ["O", 0.0547, 0.8111, 0.8458], ["O", 0.6329, 0.2645, 0.8377], ["O", 0.8384, 0.6949, 0.6698], ["O", 0.4948, 0.6949, 0.726], ["Y", 0.6197, 0.6366, 0.8096], ["Hf", 0.0481, 0.8423, 0.9325], ["Hf", 0.4449, 0.33, 0.927], ["O", 0.3034, 0.2828, 0.7225], ["O", 0.519, 0.9679, 0.9016], ["O", 0.7486, 0.5315, 0.7863], ["O", 0.9431, 0.2294, 0.7339], ["Hf", 0.3058, 0.5038, 0.8735], ["O", 0.8608, 0.1609, 0.6726], ["O", 0.4605, 0.1523, 0.7236], ["O", 0.7799, 0.6361, 0.8384], ["Y", 0.3554, 0.8268, 0.9358], ["Y", 0.0663, 0.2009, 0.6987], ["Y", 0.6433, 0.1664, 0.9326], ["O", 0.617, 0.0572, 0.7872], ["O", 0.6742, 0.8429, 0.783], ["O", 0.0198, 0.6654, 0.7209], ["O", 0.792, 0.3507, 0.7474]]}, "structure_after_r2scan": {"lattice_angstrom": [[9.567, 5.524, 0.0], [-9.567, 5.524, 0.0], [0.0, 0.0, 44.586]], "sites_fractional": [["Ga", 0.9841, 0.4875, 0.6292], ["Ga", 0.1623, 0.8283, 0.6281], ["Ga", 0.9986, 0.9978, 0.6319], ["Ga", 0.1651, 0.3412, 0.6307], ["Ga", 0.3327, 0.666, 0.627], ["Ga", 0.33, 0.1644, 0.628], ["Ga", 0.4976, 0.4963, 0.6288], ["Ga", 0.6651, 0.8311, 0.6283], ["Ga", 0.4995, 0.0004, 0.6273], ["Ga", 0.6629, 0.3289, 0.6324], ["Ga", 0.8305, 0.6656, 0.6288], ["Ga", 0.8372, 0.1647, 0.6316], ["N", 0.1591, 0.6594, 0.6154], ["N", 0.3298, 0.9964, 0.6145], ["N", 0.1631, 0.1684, 0.6167], ["N", 0.3341, 0.4999, 0.6145], ["N", 0.4998, 0.8341, 0.6139], ["N", 0.4985, 0.3296, 0.615], ["N", 0.6633, 0.6641, 0.6147], ["N", 0.8336, 0.9969, 0.6159], ["N", 0.6695, 0.1665, 0.6162], ["N", 0.8232, 0.4963, 0.615], ["N", 0.9987, 0.8336, 0.615], ["N", 0.9965, 0.3297, 0.6142], ["Ga", 0.1649, 0.6651, 0.5713], ["Ga", 0.3329, 0.9996, 0.5707], ["Ga", 0.1654, 0.1671, 0.5721], ["Ga", 0.3332, 0.4992, 0.571], ["Ga", 0.5005, 0.8337, 0.5705], ["Ga", 0.5009, 0.3331, 0.5714], ["Ga", 0.6662, 0.6662, 0.5711], ["Ga", 0.8341, 0.0004, 0.5718], ["Ga", 0.6685, 0.1679, 0.5719], ["Ga", 0.8314, 0.4991, 0.5714], ["Ga", 0.9996, 0.834, 0.5713], ["Ga", 0.9995, 0.3326, 0.5712], ["N", 0.0, 0.5, 0.5567], ["N", 0.1667, 0.8333, 0.5567], ["N", 0.0, 0.0, 0.5567], ["N", 0.1667, 0.3333, 0.5567], ["N", 0.3333, 0.6667, 0.5567], ["N", 0.3333, 0.1667, 0.5567], ["N", 0.5, 0.5, 0.5567], ["N", 0.6667, 0.8333, 0.5567], ["N", 0.5, 0.0, 0.5567], ["N", 0.6667, 0.3333, 0.5567], ["N", 0.8333, 0.6667, 0.5567], ["N", 0.8333, 0.1667, 0.5567], ["Ga", 0.0, 0.5, 0.5128], ["Ga", 0.1667, 0.8333, 0.5128], ["Ga", 0.0, 0.0, 0.5128], ["Ga", 0.1667, 0.3333, 0.5128], ["Ga", 0.3333, 0.6667, 0.5128], ["Ga", 0.3333, 0.1667, 0.5128], ["Ga", 0.5, 0.5, 0.5128], ["Ga", 0.6667, 0.8333, 0.5128], ["Ga", 0.5, 0.0, 0.5128], ["Ga", 0.6667, 0.3333, 0.5128], ["Ga", 0.8333, 0.6667, 0.5128], ["Ga", 0.8333, 0.1667, 0.5128], ["N", 0.1667, 0.6667, 0.4984], ["N", 0.3333, 1.0, 0.4984], ["N", 0.1667, 0.1667, 0.4984], ["N", 0.3333, 0.5, 0.4984], ["N", 0.5, 0.8333, 0.4984], ["N", 0.5, 0.3333, 0.4984], ["N", 0.6667, 0.6667, 0.4984], ["N", 0.8333, 1.0, 0.4984], ["N", 0.6667, 0.1667, 0.4984], ["N", 0.8333, 0.5, 0.4984], ["N", 0.0, 0.8333, 0.4984], ["N", 1.0, 0.3333, 0.4984], ["Ga", 0.1667, 0.6667, 0.4545], ["Ga", 0.3333, 1.0, 0.4545], ["Ga", 0.1667, 0.1667, 0.4545], ["Ga", 0.3333, 0.5, 0.4545], ["Ga", 0.5, 0.8333, 0.4545], ["Ga", 0.5, 0.3333, 0.4545], ["Ga", 0.6667, 0.6667, 0.4545], ["Ga", 0.8333, 1.0, 0.4545], ["Ga", 0.6667, 0.1667, 0.4545], ["Ga", 0.8333, 0.5, 0.4545], ["Ga", 0.0, 0.8333, 0.4545], ["Ga", 1.0, 0.3333, 0.4545], ["N", 0.0, 0.5, 0.4402], ["N", 0.1667, 0.8333, 0.4402], ["N", 0.0, 0.0, 0.4402], ["N", 0.1667, 0.3333, 0.4402], ["N", 0.3333, 0.6667, 0.4402], ["N", 0.3333, 0.1667, 0.4402], ["N", 0.5, 0.5, 0.4402], ["N", 0.6667, 0.8333, 0.4402], ["N", 0.5, 0.0, 0.4402], ["N", 0.6667, 0.3333, 0.4402], ["N", 0.8333, 0.6667, 0.4402], ["N", 0.8333, 0.1667, 0.4402], ["Ga", 0.0, 0.5, 0.3963], ["Ga", 0.1667, 0.8333, 0.3963], ["Ga", 0.0, 0.0, 0.3963], ["Ga", 0.1667, 0.3333, 0.3963], ["Ga", 0.3333, 0.6667, 0.3963], ["Ga", 0.3333, 0.1667, 0.3963], ["Ga", 0.5, 0.5, 0.3963], ["Ga", 0.6667, 0.8333, 0.3963], ["Ga", 0.5, 0.0, 0.3963], ["Ga", 0.6667, 0.3333, 0.3963], ["Ga", 0.8333, 0.6667, 0.3963], ["Ga", 0.8333, 0.1667, 0.3963], ["N", 0.1667, 0.6667, 0.3819], ["N", 0.3333, 1.0, 0.3819], ["N", 0.1667, 0.1667, 0.3819], ["N", 0.3333, 0.5, 0.3819], ["N", 0.5, 0.8333, 0.3819], ["N", 0.5, 0.3333, 0.3819], ["N", 0.6667, 0.6667, 0.3819], ["N", 0.8333, 1.0, 0.3819], ["N", 0.6667, 0.1667, 0.3819], ["N", 0.8333, 0.5, 0.3819], ["N", 0.0, 0.8333, 0.3819], ["N", 1.0, 0.3333, 0.3819], ["H", 0.3333, 1.0, 0.3591], ["H", 0.1667, 0.1667, 0.3591], ["H", 0.3333, 0.5, 0.3591], ["H", 0.5, 0.8333, 0.3591], ["H", 0.6667, 0.6667, 0.3591], ["H", 0.6667, 0.1667, 0.3591], ["H", 0.8333, 0.5, 0.3591], ["H", 0.0, 0.8333, 0.3591], ["H", 1.0, 0.3333, 0.3591], ["Ga", 0.9999, 0.5033, 0.998], ["Ga", 0.1716, 0.8354, 0.0021], ["Ga", 0.0057, 0.9996, 0.0006], ["Ga", 0.1657, 0.3359, 0.9982], ["Ga", 0.3448, 0.6672, 0.9997], ["Ga", 0.3349, 0.1686, 0.9978], ["Ga", 0.4968, 0.4957, 0.0016], ["Ga", 0.6715, 0.838, 0.0013], ["Ga", 0.5017, 0.0028, 0.0023], ["Ga", 0.6669, 0.3388, 0.9994], ["Ga", 0.8398, 0.6717, 0.0001], ["Ga", 0.8367, 0.172, 0.9987], ["N", 0.1723, 0.6654, 0.013], ["N", 0.3353, 0.0048, 0.0151], ["N", 0.1693, 0.1705, 0.0132], ["N", 0.3321, 0.4979, 0.0149], ["N", 0.5052, 0.837, 0.0156], ["N", 0.5005, 0.3322, 0.0147], ["N", 0.6685, 0.6665, 0.0138], ["N", 0.8396, 0.0064, 0.0137], ["N", 0.6712, 0.1729, 0.0136], ["N", 0.8348, 0.5027, 0.014], ["N", 0.0041, 0.8343, 0.0157], ["N", 0.9997, 0.3373, 0.0137], ["Ga", 0.1672, 0.6655, 0.0575], ["Ga", 0.3335, 0.0015, 0.0584], ["Ga", 0.1677, 0.1679, 0.0574], ["Ga", 0.3324, 0.4993, 0.0583], ["Ga", 0.5003, 0.8335, 0.0587], ["Ga", 0.4998, 0.3325, 0.0582], ["Ga", 0.6671, 0.6664, 0.058], ["Ga", 0.8346, 0.0017, 0.0579], ["Ga", 0.6681, 0.1682, 0.0579], ["Ga", 0.8337, 0.5002, 0.0578], ["Ga", 0.0002, 0.8334, 0.0588], ["Ga", 0.0001, 0.334, 0.0575], ["N", 0.0, 0.5, 0.0726], ["N", 0.1667, 0.8333, 0.0726], ["N", 0.0, 0.0, 0.0726], ["N", 0.1667, 0.3333, 0.0726], ["N", 0.3333, 0.6667, 0.0726], ["N", 0.3333, 0.1667, 0.0726], ["N", 0.5, 0.5, 0.0726], ["N", 0.6667, 0.8333, 0.0726], ["N", 0.5, 0.0, 0.0726], ["N", 0.6667, 0.3333, 0.0726], ["N", 0.8333, 0.6667, 0.0726], ["N", 0.8333, 0.1667, 0.0726], ["Ga", 0.0, 0.5, 0.1165], ["Ga", 0.1667, 0.8333, 0.1165], ["Ga", 0.0, 0.0, 0.1165], ["Ga", 0.1667, 0.3333, 0.1165], ["Ga", 0.3333, 0.6667, 0.1165], ["Ga", 0.3333, 0.1667, 0.1165], ["Ga", 0.5, 0.5, 0.1165], ["Ga", 0.6667, 0.8333, 0.1165], ["Ga", 0.5, 0.0, 0.1165], ["Ga", 0.6667, 0.3333, 0.1165], ["Ga", 0.8333, 0.6667, 0.1165], ["Ga", 0.8333, 0.1667, 0.1165], ["N", 0.1667, 0.6667, 0.1309], ["N", 0.3333, 1.0, 0.1309], ["N", 0.1667, 0.1667, 0.1309], ["N", 0.3333, 0.5, 0.1309], ["N", 0.5, 0.8333, 0.1309], ["N", 0.5, 0.3333, 0.1309], ["N", 0.6667, 0.6667, 0.1309], ["N", 0.8333, 1.0, 0.1309], ["N", 0.6667, 0.1667, 0.1309], ["N", 0.8333, 0.5, 0.1309], ["N", 0.0, 0.8333, 0.1309], ["N", 1.0, 0.3333, 0.1309], ["Ga", 0.1667, 0.6667, 0.1748], ["Ga", 0.3333, 1.0, 0.1748], ["Ga", 0.1667, 0.1667, 0.1748], ["Ga", 0.3333, 0.5, 0.1748], ["Ga", 0.5, 0.8333, 0.1748], ["Ga", 0.5, 0.3333, 0.1748], ["Ga", 0.6667, 0.6667, 0.1748], ["Ga", 0.8333, 1.0, 0.1748], ["Ga", 0.6667, 0.1667, 0.1748], ["Ga", 0.8333, 0.5, 0.1748], ["Ga", 0.0, 0.8333, 0.1748], ["Ga", 1.0, 0.3333, 0.1748], ["N", 0.0, 0.5, 0.1891], ["N", 0.1667, 0.8333, 0.1891], ["N", 0.0, 0.0, 0.1891], ["N", 0.1667, 0.3333, 0.1891], ["N", 0.3333, 0.6667, 0.1891], ["N", 0.3333, 0.1667, 0.1891], ["N", 0.5, 0.5, 0.1891], ["N", 0.6667, 0.8333, 0.1891], ["N", 0.5, 0.0, 0.1891], ["N", 0.6667, 0.3333, 0.1891], ["N", 0.8333, 0.6667, 0.1891], ["N", 0.8333, 0.1667, 0.1891], ["Ga", 0.0, 0.5, 0.233], ["Ga", 0.1667, 0.8333, 0.233], ["Ga", 0.0, 0.0, 0.233], ["Ga", 0.1667, 0.3333, 0.233], ["Ga", 0.3333, 0.6667, 0.233], ["Ga", 0.3333, 0.1667, 0.233], ["Ga", 0.5, 0.5, 0.233], ["Ga", 0.6667, 0.8333, 0.233], ["Ga", 0.5, 0.0, 0.233], ["Ga", 0.6667, 0.3333, 0.233], ["Ga", 0.8333, 0.6667, 0.233], ["Ga", 0.8333, 0.1667, 0.233], ["N", 0.1667, 0.6667, 0.2474], ["N", 0.3333, 1.0, 0.2474], ["N", 0.1667, 0.1667, 0.2474], ["N", 0.3333, 0.5, 0.2474], ["N", 0.5, 0.8333, 0.2474], ["N", 0.5, 0.3333, 0.2474], ["N", 0.6667, 0.6667, 0.2474], ["N", 0.8333, 1.0, 0.2474], ["N", 0.6667, 0.1667, 0.2474], ["N", 0.8333, 0.5, 0.2474], ["N", 0.0, 0.8333, 0.2474], ["N", 1.0, 0.3333, 0.2474], ["H", 0.3333, 1.0, 0.2702], ["H", 0.1667, 0.1667, 0.2702], ["H", 0.3333, 0.5, 0.2702], ["H", 0.5, 0.8333, 0.2702], ["H", 0.6667, 0.6667, 0.2702], ["H", 0.6667, 0.1667, 0.2702], ["H", 0.8333, 0.5, 0.2702], ["H", 0.0, 0.8333, 0.2702], ["H", 1.0, 0.3333, 0.2702], ["O", 0.023, 0.7987, 0.7874], ["Y", 0.774, 0.0276, 0.8156], ["Hf", 0.9892, 0.3679, 0.768], ["Hf", 0.3275, 0.9908, 0.6945], ["O", 0.4437, 0.503, 0.7801], ["Hf", 0.5624, 0.8408, 0.8742], ["O", 0.8357, 0.1765, 0.9552], ["O", 0.1509, 0.5124, 0.7359], ["O", 0.4198, 0.4979, 0.8387], ["O", 0.3018, 0.3403, 0.8987], ["O", 0.335, 0.8339, 0.7188], ["O", 0.4318, 0.2665, 0.7871], ["O", 0.9719, 0.4953, 0.956], ["O", 0.1638, 0.1459, 0.7837], ["Y", 0.1768, 0.99, 0.815], ["O", 0.1383, 0.3462, 0.958], ["O", 0.6421, 0.8149, 0.6698], ["O", 0.0348, 0.5709, 0.8431], ["Y", 0.6546, 0.6584, 0.6996], ["Hf", 0.1091, 0.1624, 0.8724], ["O", 0.6268, 0.9905, 0.7227], ["O", 0.6954, 0.8404, 0.9602], ["O", 0.7161, 0.8433, 0.9023], ["O", 0.9684, 0.2043, 0.8988], ["Hf", 0.9916, 0.8217, 0.6976], ["O", 0.3523, 0.7152, 0.8591], ["Hf", 0.569, 0.6673, 0.9369], ["Hf", 0.2982, 0.335, 0.8077], ["O", 0.2567, 0.1844, 0.8428], ["O", 0.6598, 0.3504, 0.9568], ["O", 0.4525, 0.6576, 0.9024], ["O", 0.3453, 0.1875, 0.957], ["Hf", 0.191, 0.759, 0.8632], ["O", 0.652, 0.0393, 0.8539], ["O", 0.0355, 0.9851, 0.9012], ["O", 0.4856, 0.9884, 0.6695], ["Hf", 0.2971, 0.1404, 0.7538], ["Y", 0.1354, 0.5818, 0.6912], ["O", 0.8327, 0.3643, 0.906], ["O", 0.4793, 0.4851, 0.9602], ["O", 0.5018, 0.0054, 0.9615], ["Y", 0.1757, 0.7695, 0.7579], ["O", 0.3379, 0.6848, 0.668], ["Hf", 0.5453, 0.8984, 0.7622], ["Hf", 0.0179, 0.3703, 0.93], ["O", 0.6312, 0.5269, 0.9164], ["O", 0.2996, 0.98, 0.7768], ["Hf", 0.4963, 0.8323, 0.6926], ["O", 0.5048, 0.4815, 0.6703], ["Hf", 0.827, 0.5563, 0.7451], ["Y", 0.7496, 0.2138, 0.7048], ["Y", 0.9462, 0.3571, 0.8581], ["O", 0.1576, 0.8283, 0.6707], ["Y", 0.6325, 0.2723, 0.7898], ["Hf", 0.5128, 0.1088, 0.8635], ["Hf", 0.4827, 0.3226, 0.6966], ["O", 0.8895, 0.2707, 0.808], ["Y", 0.8721, 0.0148, 0.9317], ["O", 0.332, 0.9564, 0.8467], ["Hf", 0.8071, 0.5181, 0.9284], ["O", 0.0102, 0.9953, 0.6744], ["O", 0.873, 0.6823, 0.9588], ["O", 0.9172, 0.6909, 0.9031], ["O", 0.9482, 0.4651, 0.6693], ["O", 0.1672, 0.9657, 0.7235], ["O", 0.6717, 0.8135, 0.8425], ["O", 0.6393, 0.4709, 0.723], ["O", 0.3383, 0.153, 0.6696], ["O", 0.4016, 0.686, 0.9596], ["O", 0.1334, 0.4986, 0.8959], ["Hf", 0.3322, 0.5606, 0.7558], ["O", 0.8375, 0.7461, 0.7287], ["O", 0.9573, 0.0305, 0.8444], ["O", 0.1843, 0.8369, 0.961], ["O", 0.9945, 0.555, 0.7779], ["O", 0.0069, 0.9734, 0.9595], ["O", 0.1621, 0.3752, 0.671], ["O", 0.3546, 0.7313, 0.7753], ["O", 0.6356, 0.2989, 0.6737], ["O", 0.1953, 0.8225, 0.904], ["O", 0.1796, 0.4042, 0.7849], ["O", 0.1388, 0.3426, 0.8499], ["O", 0.508, 0.2155, 0.9012], ["Hf", 0.9304, 0.6382, 0.8144], ["Y", 0.8611, 0.8139, 0.8681], ["O", 0.0518, 0.8111, 0.8457], ["O", 0.6264, 0.2641, 0.8376], ["O", 0.8355, 0.6931, 0.6697], ["O", 0.4899, 0.6927, 0.7258], ["Y", 0.6162, 0.6387, 0.8096], ["Hf", 0.0472, 0.8432, 0.9323], ["Hf", 0.4433, 0.3299, 0.9267], ["O", 0.3006, 0.2808, 0.722], ["O", 0.5185, 0.9701, 0.9016], ["O", 0.745, 0.5312, 0.7864], ["O", 0.9419, 0.2322, 0.7339], ["Hf", 0.305, 0.5044, 0.8735], ["O", 0.8583, 0.1597, 0.6724], ["O", 0.4569, 0.151, 0.7235], ["O", 0.7774, 0.639, 0.8382], ["Y", 0.3543, 0.8289, 0.9355], ["Y", 0.0623, 0.1997, 0.6986], ["Y", 0.6434, 0.1672, 0.9322], ["O", 0.6163, 0.0625, 0.7873], ["O", 0.6669, 0.8451, 0.7829], ["O", 0.0152, 0.6637, 0.7205], ["O", 0.791, 0.3529, 0.7474]]}, "definitions": "The barrier for holes is the channel's valence edge less the insulator's, and that for electrons is the insulator's conduction edge less the channel's. By our own rule, the glass's valence edge passes over one filled level for every 20 anions, which in oxides usually puts it 0.2 to 0.7 eV under the highest, and with nitrogen can put it further. Its conduction edge passes over up to as many empty levels that are spread over fewer than ten atoms.", "run_times": ["r²SCAN and HSE06 on the channel's crystal (4 atoms): 11 s on 16 vCPUs (Intel Xeon).", "melt, quench and vibrations of the glass with PET-MAD, 6 runs (98 atoms): 840 to 2,574 s each on 4 vCPUs (AMD EPYC, Intel Xeon).", "r²SCAN relaxation of the glass in the DFT code, 6 runs (98 atoms): 110 to 1,325 s each on 16 vCPUs (AMD EPYC, Intel Xeon).", "levels of the glass in the DFT code, once with HSE06 and twice with dielectric-dependent PBE0, 6 runs (98 atoms): 412 to 1,794 s each on 16 vCPUs (AMD EPYC, Intel Xeon).", "melt and quench of the insulator on the channel with PET-MAD, 10 runs (275 atoms): 1,444 to 4,737 s each on 16 vCPUs (AMD EPYC).", "r²SCAN relaxation of the stack in the DFT code, 10 runs (365 atoms): 438 to 1,143 s each on 16 vCPUs (AMD EPYC, Intel Xeon)."]}